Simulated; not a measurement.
{"property": "binding of a point defect to a dislocation", "host": "Si", "host_structure": "diamond-cubic", "dislocation": "perfect 60° dislocation", "burgers_vector": "1/2⟨110⟩, 3.85 Å long", "line": "⟨110⟩", "glide_plane": "{111}", "form": "glide set, with a 5/7 ring and its core atoms paired along the line (rings as seen along the line)", "defect": "Nb in place of Si", "series": ["Substitutes for Si, and its vacancy, at the perfect 60° dislocation (glide set) in Si, by defect", "Nb in place of Si at the dislocations of Si, by dislocation", "Substitutional Nb at the perfect 60° dislocation (glide set) in diamond-cubic elements, by host"], "definition": "The defect's energy in the perfect crystal less that at its best place found at the core, each over the same cell without it, so that a positive value means attraction. The defect is defined by the atoms added and removed, and may take any shape. The main value has the Fermi level at the middle of each method's own gap, and on each side the charge that HSE06 makes stable there, among those found. The cores' own bands keep their filling.", "cell": "A periodic cell of 576 atoms, 15.4 Å long along the line, has two straight dislocations of opposite sign. Each lies 18 Å from the nearest other, and the cell was strained to cancel its mean stress, except along the line. They were begun undissociated, and the cell is too small for widely split partials. One dislocation takes the defect.", "method": "Plane-wave PAW DFT in our DFT code, at 0 K, with no vibrations or spin–orbit coupling. Every run has a cutoff of 330 eV (the middle of its fade, and below the program's default for many elements) and Gaussian smearing of 0.01 eV. r²SCAN relaxed the structures, at its own lattice. The values in HSE06 and a dielectric-dependent r²SCAN hybrid (8.5% exact exchange, which is 1/ε∞ in r²SCAN) are single points on those. Each supercell's energy follows our DFT code's search for lower electronic states, magnetic ones included. The reference is a perfect supercell of 576 atoms with the same length along the line. Forces are under 0.02 eV/Å, at the k-point (¼, ¼, ¼). Charged cells have Kumagai and Oba's correction, with r²SCAN's static permittivity (a mean of 11.7), and the two cells are aligned by the potential at the atoms farthest from the cores. A charge counts only where our own test finds its carriers bound to the defect, and not spread through the cell or along a core. A carrier that only a hybrid's own relaxation would trap is missed.", "search": "At the core the learned potential PET-MAD made 79 relaxations, from unlike sites and from random leaps. At each charge of the main search another learned potential relaxed 59 starts. DFT relaxed 11 structures: the lowest of those and some sites picked for their strain or bonding, and at other charges its own lowest and some with a bond opened. The perfect crystal was searched likewise, with 8 in DFT.", "known_errors": "This kind of calculation missed its small check against measurements. In Si, r²SCAN binds neutral O 44% and neutral B 90% more strongly than measured, and neutral Au 53% more weakly, though measurements average over sites. A weaker check of sites, mostly against images of nitride alloys, passed with 9 of 10: in eight cases in GaN, AlN and diamond (four from one experiment) r²SCAN puts the solute on the observed side of the core, as its size alone would, and in GaN it picks the dislocation that gathers more Al, but not the one that gathers more Mg. Binding energies in other hosts, and the charge levels, are unchecked. In 15 repeats, a cell with 1.8 times the atoms changed r²SCAN's binding by 0.025 eV (3%) on average, and by up to 0.08 eV (20%) for a charged dopant in GaAs. In 5, a longer line changed it by 0.016 eV (1%) on average. In 29 random cases, two searches from different seeds, one twice as wide and neither with exchanges of atoms, gave main values within 0.05 eV in 25. For a vacancy and an interstitial in SiC they differed by 0.6 and 0.7 eV (19 and 66%). In 6 cases the energy at some charge differed by over 0.1 eV, so the other charges and the levels are less sure. On 67 bindings in 14 semiconductors, r²SCAN in VASP differed by 0.024 eV (2%) on average, and at most by 0.18 eV (43%), for Cu in InP. That leaves out five in which VASP ended in another spin state, and those in which it gave no value. In 58 tests of r²SCAN, PBEsol and RPBE on small cells, these settings gave forces within 0.5% of those at 600 eV with the default cores.", "doubts": ["Some of these results are doubtful; see the notes after them."], "charge": {"at_the_core": 1, "in_the_perfect_crystal": 0}, "binding_energy_eV": {"r²SCAN": 1.71, "HSE06": 1.79, "dielectric-dependent r²SCAN hybrid": 1.68}, "agreement": "All find attraction. They span 0.11 eV, or 6% of their mean size.", "by_charge": {"+1": {"r²SCAN at the core": "8 Si at 2.49–3.09 Å, 0.0 μB", "r²SCAN in the perfect crystal": "4 Si at 2.46–2.78 Å, 0.0 μB", "binding_eV": {"r²SCAN": 1.88, "HSE06": 1.96}}, "0": {"r²SCAN at the core": "8 Si at 2.49–3.07 Å, 1.0 μB", "r²SCAN in the perfect crystal": "4 Si at 2.51–2.52 Å, 1.0 μB", "binding_eV": {"r²SCAN": 1.74, "HSE06": 1.77}}, "−1": {"r²SCAN at the core": "leaves electrons in a band", "r²SCAN in the perfect crystal": "4 Si at 2.50 Å, 2.0 μB"}}, "charge_levels": {"about": "Transitions between the charges that count, in eV above the perfect crystal's valence edge, so with no shallow, hydrogen-like ones. HSE06 has only the charges that r²SCAN makes stable in or near its gap, at the core or in the crystal. The core's are given only within the window in which the clean core stays neutral, as judged by the clean array's bands and by opening a bond to trap two carriers.", "r²SCAN": {"crystal's_gap": 0.77, "in_the_perfect_crystal": {"+1/0": 0.21, "0/−1": 0.39}, "window": [0.21, 0.34], "at_the_core": "none found", "binding_eV_with_the_Fermi_level_at_the_window's_ends": [1.88, 1.75]}, "HSE06": {"crystal's_gap": 1.15, "in_the_perfect_crystal": {"+1/0": 0.4, "0/−1": 0.66}, "window": [0.23, 0.73], "at_the_core": {"+1/0": 0.59}, "binding_eV_with_the_Fermi_level_at_the_window's_ends": [1.96, 1.7]}}, "by_place": {"about": "r²SCAN's binding at each unlike place that it relaxed, with the charge 0 there and in the perfect crystal. It leaves out 1 where the defect didn't hold that charge or the other dislocation changed, which may be lower.", "columns": ["x from the core's middle (Å)", "y", "the clean site's volume (% over the crystal's)", "nearest atoms", "binding (eV)"], "rows": [[-1.3, 1.0, 2.6, "8 Si at 2.49–3.07 Å", 1.74], [-0.8, -1.2, 2.6, "8 Si at 2.53–3.16 Å", 1.58], [-0.1, -0.6, 1.1, "8 Si at 2.49–3.11 Å", 1.52], [-1.0, 3.4, -9.1, "8 Si at 2.51–3.09 Å", 1.03], [-9.8, 8.6, 0.2, "4 Si at 2.51–2.53 Å", 0.08, "between the dislocations"]]}, "structures_in_r²SCAN": {"about": "Of the main states. Atoms are given in Å from the guest, with z along the line, and at the core y normal to {111}. The crystal's nearest neighbours are 2.36 Å apart. A Löwdin charge depends on its basis, and suits only a comparison of the two places.", "clean_core": {"period_ang": 7.7, "in_7.70_ang_of_line": {"rings_of_3_4_5_or_7_atoms": {"5": 5, "7": 6}, "atoms_without_their_four_usual_neighbours": {}}, "shortest_and_longest_bonds_ang": {"Si–Si": [2.28, 2.54]}, "least_and_greatest_bond_angle_deg": [91, 138]}, "at_the_core": {"ang_from_the_core's_middle": 1.6, "side": "the extra half-plane's (compressed)", "clean_site's_Voronoi_volume_percent_over_the_crystal's": 2.6, "clean_site's_neighbours": {"Si": 4}, "electron's_potential_energy_at_the_clean_site_over_the_far_atoms'_eV": 0.08, "nearest_atoms": "8 Si at 2.49–3.09 Å", "ang_off_its_site": 1.09, "host_atoms_that_moved_over_0.3_bonds": 0, "Lowdin_charge_e": 0.38, "moment_added_to_the_cell_muB": 0.0, "charge_correction_eV": 0.06, "atoms": ["Nb 0.00 0.00 0.00", "Si -1.02 -1.67 -1.54", "Si 0.93 -0.54 2.25", "Si 0.44 1.50 -1.95", "Si -0.68 2.46 0.12", "Si -2.33 -0.97 0.49", "Si 2.56 -0.67 -0.55", "Si 0.37 1.77 2.10", "Si -2.74 1.40 0.22", "Si -1.07 -1.70 2.48", "Si 3.41 1.53 -0.34", "Si 2.50 2.49 1.62", "Si 2.52 2.39 -2.27", "Si -0.53 -3.99 -1.16", "Si -2.30 -0.90 -3.40"]}, "in_the_perfect_crystal": {"nearest_atoms": "4 Si at 2.51–2.52 Å", "ang_off_its_site": 0.0, "host_atoms_that_moved_over_0.3_bonds": 0, "Lowdin_charge_e": 0.6, "moment_added_to_the_cell_muB": 1.0, "guest's_Hirshfeld_moment_muB": 0.73, "relaxation_volume_from_the_cell's_pressure_ang3": 10.0, "atoms": ["Nb 0.00 0.00 0.00", "Si 1.20 -0.85 -2.04", "Si 1.20 -0.85 2.04", "Si -0.01 2.51 0.00", "Si -2.38 -0.82 0.00", "Si -0.01 0.00 -3.86", "Si -0.01 0.01 3.87", "Si 2.25 3.15 0.00", "Si -2.22 -3.17 0.00", "Si -1.13 3.18 -1.95", "Si -3.38 0.01 1.95", "Si -3.38 0.01 -1.95", "Si -1.13 3.18 1.95", "Si 3.39 -0.01 -1.94", "Si 1.13 -3.19 1.94", "Si 3.39 -0.01 1.95", "Si 1.14 -3.19 -1.95"]}}, "notes_on_the_results": {"doubts": ["In r²SCAN the clean cell would itself take up charge at that Fermi level, so the neutral line isn't the true reference there."]}, "run_times": ["r²SCAN relaxation of the host alone in the dipole's cell, with a search for lower electronic states, in our DFT code (576 atoms): 521 s on 32 vCPUs (Intel Xeon).", "a search of a defect's sites and shapes, with the learned potential PET-MAD, 2 runs (576 atoms): 189 to 286 s each on 16 vCPUs (AMD EPYC).", "r²SCAN relaxation of the defect in the dipole's cell, with a search for lower electronic states, in our DFT code, 11 runs (576 atoms): 49 to 185 s each on one H100.", "relaxations with a learned potential, and not DFT, 6 runs (576 atoms): 5 to 22 s each on one shared H100.", "HSE06 single point of the defect in the dipole's cell, with a search for lower electronic states, in our DFT code, 2 runs (576 atoms): 62 to 75 s each on one H100.", "HSE06 single point of the host alone in the dipole's cell, with a search for lower electronic states, in our DFT code (576 atoms): 46 s on one H200.", "r²SCAN relaxation of carriers that the clean core traps, in the dipole's cell, with a search for lower electronic states, in our DFT code, 2 runs (576 atoms): 480 to 506 s each on 32 vCPUs (AMD EPYC).", "dielectric-dependent r²SCAN hybrid single point of the defect in the dipole's cell, with a search for lower electronic states, in our DFT code (576 atoms): 79 s on one H100.", "dielectric-dependent r²SCAN hybrid single point of the host alone in the dipole's cell, with a search for lower electronic states, in our DFT code (576 atoms): 60 s on one H200.", "r²SCAN relaxation of the host alone in the perfect supercell, with a search for lower electronic states, in our DFT code (576 atoms): 321 s on 32 vCPUs (AMD EPYC).", "r²SCAN relaxation of the defect in the perfect supercell, with a search for lower electronic states, in our DFT code, 8 runs (576 atoms): 796 to 2,821 s each on 32 vCPUs (AMD EPYC).", "HSE06 single point of the defect in the perfect supercell, with a search for lower electronic states, in our DFT code, 2 runs (576 atoms): 51 to 180 s each on one H200.", "HSE06 single point of the host alone in the perfect supercell, with a search for lower electronic states, in our DFT code (576 atoms): 47 s on one H100.", "HSE06 single point of the defect in the perfect supercell, with a search for lower electronic states, in our DFT code (576 atoms): 156 s on one H100.", "dielectric-dependent r²SCAN hybrid single point of the defect in the perfect supercell, with a search for lower electronic states, in our DFT code (576 atoms): 182 s on one H200.", "dielectric-dependent r²SCAN hybrid single point of the host alone in the perfect supercell, with a search for lower electronic states, in our DFT code (576 atoms): 56 s on one H200."]}